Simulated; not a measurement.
{"material": "amorphous Hf₄₈Al₃₆Si₁₆ oxynitride with 11% N", "family": "amorphous high-κ oxides", "design": {"base": "Hf", "second": "Al", "second_percent": 36, "third": "Si", "third_percent": 16, "fourth": null, "fourth_percent": 0, "nitrogen": 11}, "nominal_atomic_percent": {"Al": 13.21, "Hf": 17.61, "N": 6.96, "O": 56.34, "Si": 5.87}, "method": "One cell of this glass, which learned potentials quenched from the melt and DFT then relaxed. One cell's values scatter about the glass's. Springs kept the hot anions from pairing. So fast a quench leaves more disorder than a real glass has, and the composition may really crystallise or unmix. VASP then calculated the cells in r²SCAN+rVV10 at one k-point, without spin. A cell counts as relaxed if no force is over 0.15 eV/Å. A learned potential proposes how the ions follow a strain or a field, and directions in which it slides are pinned. That can leave one cell's modulus a fifth too high. The moduli are Voigt's averages, an upper bound. Neighbours are counted within 1.32 times the cation's usual distance to its three nearest anions, and their means are over the cations. The mean bond length averages each kind of bond's median. The formation energy is from the elements' crystals and molecules, whose runs had their own cutoff and k-meshes, with no correction. The electrons' responses are plain r²SCAN's. The spectrum is of independent electrons on a finer mesh, with the empty bands raised by HSE06's shift. Tauc's line is fitted where α is 30,000 to 200,000 per cm, and no gap is given where it ends well below the cells' lowest transitions. The index is at 633 nm, from ε∞ in a finite field, with that spectrum's dispersion.", "check_against_measurements": {"summary": "Against measurements on dense films and bulk glasses of oxides and oxynitrides, this method's mean error, and its root-mean-square error in a change, were: density 1% low and 5% (45 cases); Young's modulus 18% low and 21% (29 cases); index 1% high and 3% (34 cases); dielectric constant κ 3% low and 37% (76 cases); Tauc gap 13% low and 23% (31 cases, and 1 with no value). Over amorphous materials of all sorts, they were 1% high and 2% for 50 bond lengths, and 1% high and 13% for 53 coordination numbers. No formation energy or thermal conductivity was compared.", "properties": {"density": {"bar": "met", "least_change_taken_as_resolved": "12%"}, "Young's modulus": {"bar": "missed, with an error in a change of 21% (23% among films), against a bar of 11% and 64% for predicting no change", "least_change_taken_as_resolved": "26%"}, "refractive index": {"bar": "missed, with an error in a change of 4.1% among films, against a bar of 3.5% and 19% for predicting no change", "least_change_taken_as_resolved": "7%"}, "dielectric constant κ": {"bar": "missed, with an error in a change of 37% (45% among films), against a bar of 15% and 90% for predicting no change", "least_change_taken_as_resolved": "57%"}, "Tauc gap": {"bar": "missed, with an error in a change of 23%, against a bar of 9% and 39% for predicting no change", "least_change_taken_as_resolved": "26%"}, "mean bond length": {"bar": "missed, with an error in a change of 2.7% among films, against a bar of 2% and 22% for predicting no change", "least_change_taken_as_resolved": "4%"}, "mean coordination number": {"bar": "missed, with an error in a change of 13% (15% among films), against a bar of 10% and 69% for predicting no change", "least_change_taken_as_resolved": "17%"}}}, "atoms_in_the_cell": {"Al": 13, "Hf": 17, "N": 7, "O": 55, "Si": 6}, "density_g_per_cm3": 6.437, "youngs_modulus_gpa": 138.156, "mean_coordination": 5.194, "mean_bond_length_angstrom": 1.964, "formation_energy_ev_per_atom": -3.149, "static_dielectric_constant": 13.117, "refractive_index": 1.941, "tauc_gap_ev": 4.766, "bulk_modulus_gpa": 107.794, "shear_modulus_gpa": 53.699, "electronic_dielectric_constant": 3.663, "hse06_gap_between_levels_at_gamma_ev": 4.729, "failures": [], "structure_from_the_learned_potential": {"cubic_cell_side_angstrom": 10.56, "positions_angstrom": {"Al": [[4.225, 4.97, 5.321], [8.76, 1.474, 7.805], [1.231, 1.583, 4.011], [6.574, 3.297, 7.121], [9.737, 9.79, 9.607], [2.065, 10.283, 2.293], [4.369, 2.049, 5.163], [4.951, 7.378, 4.79], [4.568, 4.976, 2.35], [9.51, 9.688, 2.095], [9.217, 3.394, 5.617], [6.882, 3.881, 4.054], [1.272, 7.917, 0.757]], "Hf": [[6.838, 1.704, 1.331], [7.256, 4.203, 9.914], [7.229, 6.987, 2.334], [2.031, 4.987, 0.619], [8.42, 0.821, 4.1], [1.541, 3.867, 5.895], [3.465, 2.083, 0.957], [1.995, 6.848, 4.076], [2.353, 7.371, 7.22], [5.517, 9.64, 2.569], [7.634, 8.74, 7.732], [9.044, 6.692, 10.456], [2.721, 9.746, 9.532], [10.272, 2.007, 1.116], [4.946, 7.264, 10.258], [4.02, 3.035, 8.287], [10.008, 5.095, 2.918]], "N": [[9.963, 1.097, 2.921], [3.32, 8.223, 5.303], [6.181, 8.16, 3.764], [5.728, 4.491, 8.325], [5.406, 6.143, 6.017], [8.862, 5.258, 9.042], [10.292, 4.254, 6.816]], "O": [[9.186, 9.391, 3.968], [6.313, 5.134, 2.84], [4.749, 9.241, 9.491], [3.46, 9.303, 2.951], [1.779, 10.437, 4.288], [9.013, 10.332, 8.086], [3.913, 6.578, 8.346], [0.43, 7.719, 4.994], [3.528, 3.995, 6.637], [2.022, 2.452, 7.772], [1.045, 5.008, 4.15], [0.68, 6.54, 7.917], [5.257, 2.16, 6.746], [8.665, 8.361, 9.397], [8.721, 8.167, 1.495], [4.94, 1.118, 1.978], [8.452, 2.812, 0.627], [8.885, 6.746, 3.803], [8.834, 3.937, 3.889], [8.527, 8.118, 6.125], [6.601, 0.441, 10.326], [6.736, 6.139, 0.158], [7.437, 3.937, 5.783], [0.744, 9.132, 2.003], [5.047, 3.582, 4.443], [9.496, 0.146, 0.525], [6.338, 10.264, 7.778], [4.255, 1.113, 9.195], [5.777, 3.192, 0.51], [0.481, 3.955, 1.523], [1.847, 1.538, 2.316], [0.46, 6.496, 0.062], [3.236, 3.819, 2.032], [4.06, 5.871, 0.874], [5.837, 8.282, 1.184], [7.09, 2.22, 3.402], [7.532, 2.59, 8.412], [2.884, 7.961, 10.512], [10.117, 1.981, 8.76], [3.238, 3.646, 10.037], [2.336, 9.273, 7.66], [2.91, 0.052, 0.763], [3.985, 5.994, 3.764], [7.39, 10.489, 2.488], [8.683, 5.544, 1.509], [1.406, 1.939, 10.381], [0.205, 2.566, 5.012], [4.45, 0.285, 4.77], [8.611, 1.629, 6.024], [2.65, 2.374, 4.856], [0.849, 4.298, 9.279], [0.775, 9.171, 9.929], [1.665, 6.573, 2.097], [2.489, 5.847, 5.824], [6.292, 7.271, 8.361]], "Si": [[10.339, 5.176, 8.203], [9.401, 7.972, 4.771], [5.576, 0.062, 9.162], [3.246, 9.753, 4.591], [5.398, 6.06, 7.66], [0.97, 2.665, 8.974]]}}, "structure_relaxed_by_dft": {"cubic_cell_side_angstrom": 10.534, "positions_angstrom": {"Al": [[4.217, 4.975, 5.303], [8.738, 1.482, 7.794], [1.206, 1.586, 3.983], [6.555, 3.294, 7.121], [9.694, 9.773, 9.57], [2.062, 10.248, 2.301], [4.347, 2.06, 5.153], [4.969, 7.383, 4.797], [4.551, 4.963, 2.345], [9.459, 9.672, 2.087], [9.185, 3.393, 5.591], [6.857, 3.863, 4.047], [1.267, 7.9, 0.748]], "Hf": [[6.845, 1.685, 1.339], [7.232, 4.194, 9.925], [7.195, 6.975, 2.32], [2.028, 4.982, 0.606], [8.41, 0.801, 4.101], [1.541, 3.873, 5.866], [3.482, 2.078, 0.958], [2.012, 6.853, 4.043], [2.331, 7.382, 7.181], [5.491, 9.626, 2.561], [7.614, 8.706, 7.699], [9.018, 6.68, 10.428], [2.691, 9.769, 9.516], [10.28, 1.982, 1.085], [4.919, 7.254, 10.22], [4.005, 3.028, 8.264], [9.977, 5.068, 2.9]], "N": [[9.936, 1.087, 2.897], [3.333, 8.212, 5.323], [6.2, 8.176, 3.775], [5.705, 4.489, 8.32], [5.42, 6.13, 5.999], [8.827, 5.226, 9.025], [10.265, 4.221, 6.809]], "O": [[9.171, 9.357, 3.967], [6.302, 5.119, 2.831], [4.712, 9.216, 9.457], [3.444, 9.246, 2.971], [1.773, 10.42, 4.274], [8.979, 10.308, 8.046], [3.889, 6.572, 8.309], [0.476, 7.729, 5.026], [3.527, 3.983, 6.606], [2.016, 2.441, 7.727], [1.041, 5.035, 4.125], [0.676, 6.514, 7.901], [5.243, 2.154, 6.731], [8.635, 8.343, 9.367], [8.691, 8.14, 1.485], [4.941, 1.123, 2.016], [8.432, 2.808, 0.644], [8.915, 6.727, 3.783], [8.78, 3.929, 3.869], [8.537, 8.045, 6.126], [6.571, 0.42, 10.308], [6.72, 6.136, 0.162], [7.41, 3.926, 5.777], [0.732, 9.111, 1.996], [5.023, 3.584, 4.421], [9.45, 0.145, 0.514], [6.31, 10.225, 7.743], [4.241, 1.111, 9.171], [5.735, 3.153, 0.515], [0.486, 3.927, 1.504], [1.827, 1.533, 2.288], [0.456, 6.475, 0.053], [3.22, 3.809, 2.039], [4.051, 5.846, 0.862], [5.807, 8.254, 1.194], [7.063, 2.189, 3.414], [7.501, 2.577, 8.413], [2.87, 7.955, 10.478], [10.082, 1.964, 8.794], [3.216, 3.632, 10.011], [2.325, 9.281, 7.642], [2.965, 0.029, 0.801], [3.99, 6.01, 3.746], [7.402, 10.447, 2.462], [8.652, 5.52, 1.496], [1.458, 1.858, 10.32], [0.192, 2.602, 4.956], [4.439, 0.297, 4.761], [8.6, 1.631, 6.013], [2.63, 2.371, 4.832], [0.852, 4.27, 9.266], [0.759, 9.157, 9.909], [1.669, 6.561, 2.075], [2.495, 5.837, 5.795], [6.273, 7.263, 8.358]], "Si": [[10.308, 5.155, 8.191], [9.414, 7.945, 4.77], [5.553, 0.05, 9.132], [3.236, 9.733, 4.606], [5.385, 6.052, 7.638], [0.982, 2.636, 8.945]]}}, "run_times": ["melt and quench on the learned potential PET-MAD-S 1.6 (with VASP's single points, to correct its pressure), 6 runs (98 to 103 atoms): 5,700 to 7,317 s each on 4 vCPUs (AMD EPYC).", "r²SCAN+rVV10 relaxation in VASP, 6 runs (98 to 103 atoms): 254 to 579 s each on 16 vCPUs (AMD EPYC, Intel Xeon).", "r²SCAN response to a field in VASP, 4 runs (98 to 101 atoms): 636 to 1,251 s each on 16 vCPUs (AMD EPYC, Intel Xeon).", "r²SCAN+rVV10 force constants in VASP, 4 runs (98 to 101 atoms): 427 to 1,546 s each on 16 vCPUs (AMD EPYC, Intel Xeon).", "r²SCAN+rVV10 elastic constants in VASP, 6 runs (98 to 103 atoms): 684 to 2,695 s each on 16 vCPUs (AMD EPYC, Intel Xeon).", "HSE06 levels in VASP, 4 runs (98 to 101 atoms): 155 to 217 s each on 16 vCPUs (AMD EPYC).", "r²SCAN optical spectrum in VASP, 4 runs (98 to 101 atoms): 558 to 1,059 s each on 16 vCPUs (AMD EPYC, Intel Xeon)."]}